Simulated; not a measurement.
{"material": "amorphous ScTaO₄ on Si", "family": "amorphous insulators on silicon, germanium and other cubic channels", "design": {"channel": "Si", "host": "Sc", "guest": "Ta", "share": 0.5, "nitrogen": 0}, "what": "one cell of amorphous ScTaO₄", "formula": "Sc17Ta17O68", "method": "Quenched from the melt with the learned potential PET-MAD, which also gave the vibrations, and relaxed with its cell in r²SCAN (our DFT code). The gap with vibrations is from one snapshot, so its difference from the gap at rest is noisy. A gap is at Γ. It passes over one filled level for every 20 anions, and up to as many empty ones that are spread over fewer than ten atoms. The optical permittivity is from r²SCAN in VASP.", "check_against_measurements": {"summary": "This method failed its check, against internal photoemission from one group on 12 channels and photoemission from seven groups on silicon. Between channels, a change in the insulator's conduction edge over the channel's valence edge was 0.68 eV off (root mean square), where 0.5 was allowed and predicting no change gives 0.70. A change of insulator was 0.69 eV off for electrons, against 0.64, and 0.87 for holes, against 0.92. Without silica, both were about twice as far off as predicting no change. Against internal photoemission, the conduction edges of insulators other than silica lay 0.5 eV too low on silicon, on average, and 0.5 eV too high on germanium. Barriers for holes were 0.7 eV too high on average, and Al₂O₃'s and HfO₂'s on silicon 0.9 to 2.3 eV too high. Nine of the alloy channels weren't compared, SiGe among them. The channel's gap, which the barrier for electrons subtracts, is unchecked, as are the density, the permittivity and the bonds.", "properties": {}}, "caveats": ["By our own rule, a cell is partly crystallised if its cations' strongest Bragg peak is over half a perfect crystal's. Glassy ones have 0.15 to 0.4 of it, and some lie between.", "The hybrid's gaps of these glasses can miss those of real films by about 2 eV either way. Silica's is 9.9 eV against a measured 8.9 (Afanas'ev and Stesmans, 2000)."], "quench_ps": 13.8, "partly_crystallised": false, "density_g_cm3": 5.694, "optical_permittivity_zz": 3.919, "gap_ev": {"r2scan": 4.282, "hse06": 5.379, "dielectric_dependent_pbe0": 6.195, "dielectric_dependent_pbe0_with_vibrations": 5.882}, "cations": {"Sc": {"anions_around": 5.824, "median_bond_angstrom": 2.103}, "Ta": {"anions_around": 5.588, "median_bond_angstrom": 1.968}}, "largest_force_left_ev_angstrom": 0.045, "structure_from_learned_potential": {"lattice_angstrom": [[11.319, 0.0, 0.0], [0.0, 11.319, 0.0], [0.0, 0.0, 11.319]], "sites_fractional": [["O", 0.5341, 0.5241, 0.3771], ["Sc", 0.4126, 0.1733, 0.9457], ["Sc", 0.5116, 0.7393, 0.0547], ["Sc", 0.0324, 0.4729, 0.2362], ["O", 0.3118, 0.4008, 0.2632], ["O", 0.2897, 0.8775, 0.4503], ["O", 0.8107, 0.9294, 0.6933], ["Sc", 0.2759, 0.2999, 0.4155], ["Sc", 0.6867, 0.8891, 0.5543], ["Ta", 0.2962, 0.9511, 0.0785], ["O", 0.7707, 0.3159, 0.9811], ["O", 0.9146, 0.5967, 0.5984], ["Sc", 0.0434, 0.1721, 0.231], ["Ta", 0.7405, 0.8669, 0.8473], ["O", 0.2877, 0.194, 0.5712], ["O", 0.2457, 0.9214, 0.2396], ["O", 0.7542, 0.9393, 0.2125], ["O", 0.6029, 0.5036, 0.9536], ["Ta", 0.4418, 0.8897, 0.7987], ["O", 0.8382, 0.4662, 0.7901], ["Ta", 0.0802, 0.1169, 0.9223], ["Sc", 0.7806, 0.2158, 0.5709], ["O", 0.4166, 0.332, 0.0526], ["O", 0.4666, 0.749, 0.8763], ["O", 0.8984, 0.8127, 0.8875], ["O", 0.4052, 0.9794, 0.9383], ["O", 0.7089, 0.7143, 0.7945], ["O", 0.1629, 0.971, 0.9899], ["O", 0.497, 0.0596, 0.2748], ["Sc", 0.7788, 0.7635, 0.1606], ["O", 0.8085, 0.6226, 0.0299], ["O", 0.0946, 0.3302, 0.1602], ["Ta", 0.6139, 0.0127, 0.1525], ["O", 0.5617, 0.2351, 0.5849], ["O", 0.7767, 0.2203, 0.742], ["O", 0.3271, 0.862, 0.6896], ["O", 0.4525, 0.0421, 0.4831], ["Sc", 0.6366, 0.6774, 0.3706], ["O", 0.4109, 0.5768, 0.0862], ["O", 0.7337, 0.7095, 0.5386], ["O", 0.3427, 0.1093, 0.1069], ["O", 0.1419, 0.5862, 0.1539], ["Ta", 0.987, 0.4209, 0.8279], ["O", 0.5558, 0.2043, 0.8289], ["O", 0.8936, 0.3521, 0.544], ["O", 0.6842, 0.3084, 0.4283], ["Sc", 0.7544, 0.5895, 0.6839], ["O", 0.2208, 0.1976, 0.9418], ["O", 0.3974, 0.3917, 0.568], ["Sc", 0.4641, 0.4543, 0.2078], ["O", 0.1185, 0.99, 0.5283], ["O", 0.4685, 0.2851, 0.3728], ["Ta", 0.5471, 0.4072, 0.4986], ["O", 0.845, 0.8891, 0.459], ["O", 0.5956, 0.1205, 0.0312], ["O", 0.0156, 0.0053, 0.3038], ["O", 0.6308, 0.4861, 0.6129], ["O", 0.6647, 0.8546, 0.0064], ["O", 0.8986, 0.2092, 0.3169], ["Sc", 0.84, 0.0371, 0.3558], ["O", 0.8631, 0.4383, 0.181], ["O", 0.5956, 0.9129, 0.733], ["O", 0.1301, 0.7225, 0.9452], ["O", 0.487, 0.8936, 0.156], ["O", 0.9768, 0.5601, 0.3976], ["Ta", 0.7098, 0.1869, 0.8849], ["Ta", 0.1353, 0.9105, 0.3751], ["Ta", 0.5626, 0.1484, 0.406], ["Ta", 0.9694, 0.6987, 0.9834], ["O", 0.7716, 0.0355, 0.9007], ["O", 0.3901, 0.0786, 0.7343], ["Sc", 0.4263, 0.9113, 0.3485], ["Ta", 0.2425, 0.6306, 0.0346], ["O", 0.3257, 0.7796, 0.0609], ["Sc", 0.2962, 0.0042, 0.5838], ["O", 0.6823, 0.145, 0.2619], ["Sc", 0.4277, 0.4537, 0.9272], ["O", 0.0006, 0.1218, 0.0624], ["O", 0.3772, 0.3251, 0.8083], ["Sc", 0.7665, 0.3102, 0.2685], ["O", 0.6387, 0.4099, 0.1731], ["O", 0.1243, 0.3909, 0.4362], ["Ta", 0.0082, 0.4568, 0.5345], ["O", 0.957, 0.7689, 0.1249], ["O", 0.0004, 0.2615, 0.8604], ["O", 0.8083, 0.7013, 0.325], ["O", 0.2647, 0.5184, 0.9182], ["O", 0.2112, 0.1838, 0.3006], ["O", 0.6171, 0.6852, 0.1914], ["Ta", 0.7338, 0.467, 0.0468], ["O", 0.0797, 0.4528, 0.6929], ["O", 0.696, 0.0662, 0.4827], ["O", 0.9118, 0.0987, 0.5436], ["Ta", 0.4149, 0.2346, 0.6758], ["Ta", 0.9076, 0.7183, 0.4707], ["Sc", 0.2635, 0.2752, 0.1474], ["O", 0.5661, 0.8294, 0.4198], ["O", 0.0531, 0.7721, 0.3811], ["O", 0.0392, 0.0284, 0.7734], ["O", 0.0067, 0.5247, 0.9538], ["O", 0.9905, 0.8058, 0.6018], ["Ta", 0.9681, 0.9698, 0.633]]}, "structure_after_r2scan": {"lattice_angstrom": [[11.717, -0.117, -0.147], [-0.117, 11.164, -0.227], [-0.147, -0.227, 10.995]], "sites_fractional": [["O", 0.5359, 0.5229, 0.3853], ["Sc", 0.413, 0.1613, 0.9463], ["Sc", 0.5185, 0.717, 0.0403], ["Sc", 0.0177, 0.4913, 0.2106], ["O", 0.3056, 0.3936, 0.2693], ["O", 0.2879, 0.8951, 0.4023], ["O", 0.8194, 0.9391, 0.6967], ["Sc", 0.2756, 0.2973, 0.419], ["Sc", 0.6974, 0.8903, 0.5558], ["Ta", 0.2695, 0.9408, 0.0476], ["O", 0.7388, 0.3356, 0.9895], ["O", 0.9202, 0.597, 0.6023], ["Sc", 0.0351, 0.1791, 0.2368], ["Ta", 0.7546, 0.8819, 0.8483], ["O", 0.3016, 0.1809, 0.5617], ["O", 0.1845, 0.9102, 0.1876], ["O", 0.7569, 0.9396, 0.2134], ["O", 0.5821, 0.5268, 0.9606], ["Ta", 0.4531, 0.8845, 0.7841], ["O", 0.8511, 0.4834, 0.8078], ["Ta", 0.0743, 0.1273, 0.9189], ["Sc", 0.7798, 0.2209, 0.5721], ["O", 0.4099, 0.323, 0.059], ["O", 0.4705, 0.7425, 0.8618], ["O", 0.9044, 0.8332, 0.9036], ["O", 0.4012, 0.965, 0.9308], ["O", 0.721, 0.7243, 0.7953], ["O", 0.1618, 0.9755, 0.9314], ["O", 0.497, 0.0454, 0.26], ["Sc", 0.7847, 0.7663, 0.1611], ["O", 0.8155, 0.6343, 0.0222], ["O", 0.0838, 0.3392, 0.1673], ["Ta", 0.6169, 0.996, 0.14], ["O", 0.5625, 0.2311, 0.582], ["O", 0.7636, 0.2271, 0.7474], ["O", 0.3544, 0.8486, 0.656], ["O", 0.4666, 0.0296, 0.4777], ["Sc", 0.6521, 0.6639, 0.3742], ["O", 0.4074, 0.5741, 0.1027], ["O", 0.746, 0.7053, 0.5385], ["O", 0.3245, 0.0937, 0.0984], ["O", 0.1604, 0.5965, 0.1854], ["Ta", 0.9905, 0.4319, 0.8512], ["O", 0.5471, 0.2159, 0.8269], ["O", 0.8949, 0.3522, 0.5494], ["O", 0.6837, 0.308, 0.4279], ["Sc", 0.7662, 0.5918, 0.6881], ["O", 0.2064, 0.216, 0.9516], ["O", 0.4079, 0.3876, 0.5757], ["Sc", 0.4574, 0.4369, 0.2187], ["O", 0.1215, 0.9833, 0.5227], ["O", 0.4719, 0.2803, 0.3657], ["Ta", 0.5517, 0.4029, 0.5042], ["O", 0.8539, 0.8919, 0.4651], ["O", 0.5788, 0.1105, 0.0231], ["O", 0.0041, 0.0119, 0.3086], ["O", 0.6417, 0.4822, 0.6211], ["O", 0.6646, 0.862, 0.0045], ["O", 0.8871, 0.2142, 0.3076], ["Sc", 0.8378, 0.0432, 0.3551], ["O", 0.8436, 0.453, 0.1816], ["O", 0.6059, 0.9175, 0.734], ["O", 0.1338, 0.7329, 0.9717], ["O", 0.5242, 0.8539, 0.1729], ["O", 0.9873, 0.5509, 0.3975], ["Ta", 0.6959, 0.1985, 0.8917], ["Ta", 0.1257, 0.912, 0.3511], ["Ta", 0.564, 0.1436, 0.3969], ["Ta", 0.9738, 0.7124, 0.9933], ["O", 0.7694, 0.0519, 0.9174], ["O", 0.3942, 0.0702, 0.7324], ["Sc", 0.4484, 0.8944, 0.3442], ["Ta", 0.2456, 0.6326, 0.0554], ["O", 0.3399, 0.7806, 0.0609], ["Sc", 0.3023, 0.9954, 0.566], ["O", 0.6754, 0.1418, 0.2534], ["Sc", 0.4145, 0.4499, 0.9353], ["O", 0.0094, 0.1081, 0.0655], ["O", 0.3669, 0.3171, 0.8107], ["Sc", 0.7572, 0.3115, 0.259], ["O", 0.6261, 0.4081, 0.1827], ["O", 0.1347, 0.3762, 0.4738], ["Ta", 0.0139, 0.4551, 0.5427], ["O", 0.9608, 0.776, 0.1435], ["O", 0.9839, 0.2698, 0.8766], ["O", 0.8152, 0.6974, 0.3233], ["O", 0.2552, 0.5127, 0.9349], ["O", 0.202, 0.1796, 0.2957], ["O", 0.6462, 0.6463, 0.1707], ["Ta", 0.7102, 0.4993, 0.067], ["O", 0.0742, 0.4633, 0.7137], ["O", 0.6969, 0.0654, 0.4785], ["O", 0.9097, 0.1083, 0.5335], ["Ta", 0.4216, 0.2303, 0.6771], ["Ta", 0.9164, 0.7146, 0.4733], ["Sc", 0.2485, 0.2702, 0.142], ["O", 0.5809, 0.8146, 0.423], ["O", 0.0504, 0.7726, 0.3793], ["O", 0.0303, 0.0525, 0.758], ["O", 0.0132, 0.5334, 0.9938], ["O", 0.9932, 0.807, 0.607], ["Ta", 0.9709, 0.9769, 0.6155]]}, "run_times": ["r²SCAN and HSE06 on the channel's crystal in our DFT code (8 atoms): 26 s on 16 vCPUs (Intel Xeon).", "melt, quench and vibrations of the glass with PET-MAD, 6 runs (102 atoms): 1,487 to 1,581 s each on 4 vCPUs (AMD EPYC).", "r²SCAN relaxation of the glass in our DFT code, 6 runs (102 atoms): 207 to 460 s each on 16 vCPUs (AMD EPYC).", "levels of the glass in our DFT code, once with HSE06 and twice with dielectric-dependent PBE0, 6 runs (102 atoms): 228 to 411 s each on 16 vCPUs (AMD EPYC).", "melt and quench of the insulator on the channel with PET-MAD, 10 runs (218 atoms): 449 to 1,263 s each on 16 vCPUs (AMD EPYC, Intel Xeon).", "r²SCAN relaxation of the stack in our DFT code, 10 runs (218 atoms): 136 to 573 s each on 16 vCPUs (AMD EPYC, Intel Xeon)."]}